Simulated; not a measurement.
{"subject": "A step of wet etching: the Ge–Ge bond of GeH(GeH₃)₂–GeH₃, attacked in water by F⁻, with 3 further water molecules", "context": "The cluster is a free molecule that stands for one site of germanium, with no lattice to hold it. The etchant is met in ammonium fluoride and buffered HF. Clusters and etchants are crossed systematically, so this needn't be a workable etch, and one step's rate isn't a film's etch rate.", "cluster_smiles": "[GeH3][GeH:1]([GeH3])[GeH3:2]", "etchant_smiles": "[F-:3]", "numbered_atoms": "1 is the centre, 2 leaves it, and 3 or an atom like it attacks. Protons on N, O, S and halogens are free to move, so the names are of the starting forms.", "total_charge": -1, "method": {"search": "A learned potential (OrbMol-v2), with a correction for the solvent that we fitted to DFT, searched at random for the complexes, intermediates and saddles, with protons passing directly or by way of the other molecules. It kept only paths on which the named etchant breaks the named bond, though a water may bind the centre too, and which leave the cluster's other bonds whole. So an attack by another of the molecules, on another bond or on a capping group may be faster. Most of that search ran on a quicker network that we taught to copy the potential, which then refined the lowest. All structures are closed shells, so no path by way of radicals, or of the solid's own electrons and holes, was searched.", "structures_and_vibrations": "B3LYP-D4 in PySCF, in a C-PCM continuum of water with SMD's radii (but at least 2 Å for metals), then converged the lowest candidates, followed each saddle downhill to both its ends by relaxations in short steps, and gave the vibrations, by differences of its forces. Its basis is def2-SVP on H to F, and def2-TZVP on heavier atoms without the main groups' f functions, with diffuse functions on N, chalcogens and halogens. Every structure, vibration and energy here is from DFT or beyond. ", "energies": "Final energies are single points by PySCF, in the def2-TZVPD basis with density fitting, in SMD's continuum of water at 25 °C, with SMD18's radii for Br and I and at least 2 Å for each metal. Elements past Kr have def2's scalar-relativistic core potentials, and there is no other relativity, no spin–orbit coupling and no counterpoise correction. The second continuum is C-PCM, with 1.2 times the van der Waals radii (1.32 Å for H, and at least 2.4 Å for metals) and no surface tensions. The values in a vacuum are on the same structures. There most ions with two or more negative charges don't bind their last electrons, which only the basis holds in. CCSD(T) is a composite estimate of its basis limit in a vacuum, with ωB97M-V's solvation energy added: Hartree–Fock in quadruple zeta, MP2's correlation extrapolated from triple and quadruple zeta (both by PySCF), and Psi4's DLPNO-CCSD(T) less its local MP2 in triple zeta, with its normal cut-offs, but for a tight one on pairs and looser ones on triples. The bases are jun-cc-pV(n+d)Z for H, B to F and Al to Cl, cc-pwCVnZ for the d block, and aug-cc-pwCVnZ less its highest diffuse shell for the heavier p block, with core potentials from Cu on. The d block's outer cores and the heavier p block's d shells are correlated, and other cores are frozen. On 14 small reactions of ours, the local approximation was 0.014 eV (0.6% of their mean size) from canonical CCSD(T) on average, and at most 0.04 eV (3%), and bound every complex a little too weakly.", "charges_and_bond_orders": "Charges, Wiberg's bond orders (both in intrinsic atomic orbitals) and frontier levels are ωB97M-V's in SMD. Atoms are numbered by their lines in that point's own structure, and angles are in degrees.", "free_energies": "A free energy adds to each method's energy the zero-point and thermal terms of a rigid rotor and harmonic oscillator, with Grimme's free-rotor entropy for soft modes, at 1 mol/L. Each state is the lowest arrangement that was found for it, with no symmetry number or entropy of conformers, so values are for one bond. Changes of conformer and of hydrogen bonds, the moves of protons away from an intermediate's centre or within the reactants' and products' complexes, and a metal's uptake of water are all taken to be fast.", "barriers_and_rates": "The barrier is the largest rise in free energy along the path, from the separate reactants, their complex, or any intermediate that is reached before that rise's top. B3LYP-D4, with estimated thermal terms, judges which minima off the path are so reached. But where such a minimum seemed deep enough to raise the barrier, and its way in lay within about 30 kJ/mol of that top, ωB97M-V at 25 °C settles it for all methods. Every method's barrier is along the path that is lowest by ωB97M-V, which needn't be its own lowest. Rates are Eyring's, with no tunnelling or recrossing. The continuum is that of pure water at 25 °C at every temperature, which is a rough stand-in for a hot or concentrated bath, and its own entropy is counted in the energy. Bringing molecules together costs a gas's entropy here, so a barrier from the separate reactants probably grows too fast with temperature, by roughly 15 kJ/mol in 100 K, and these rates give no reliable activation energy."}, "known_errors": "These calculations missed their check against measurements, in every method. On 31 measured rates of molecules in water, ωB97M-V's barriers are 13 kJ/mol (17%) off on average, which is over a hundredfold in rate. It orders 49 of 53 clearly different pairs of molecules' rates rightly, but its differences are about as far off as the measured ones are large. Against 19 etch rates of Si, Ge and their compounds, each taken as one site's barrier, it's 27 kJ/mol (30%) off, and orders only 16 of 21 clear pairs rightly, so it doesn't predict selectivities. Its 22 activation energies are 30 kJ/mol (51%) too low on average. No molecule tested an oxidation, fluoride's attack on Si, or any bond of Si or Ge but Si–O, and nothing tested HfO₂, ZrO₂, a low-k film or any III–V compound but AlN. For bonds of Ge, ωB97M-V rightly makes SiGe slower than Si in TMAH, but with a barrier 40 kJ/mol (46%) too high. That of Ge in H₂O₂ is 57 (83%) too high, which wrongly makes it slower than Si there, though it really etches far faster. In our own tests, three new searches in place of the one, with an earlier and less thorough way of following them up, moved 102 barriers by 4 kJ/mol (6%) on average, 13 of them by over 10, and by at most 26. Converging and vibrating the structures again in a triple-zeta basis on every atom moved 21 smaller cases' barriers by 1.2 kJ/mol (1.4%) on average, and by at most 4. The forces leave out the grid's response. Adding it, on a finer grid, moved 34 structures' free energies by 0.3 kJ/mol on average (0.4% of a typical barrier), and by at most 3.", "separate_reactants": {"about": "The zero of every level is the cluster alone at 1 mol/L, and the etchant together with its waters at 1 mol/L, each in the continuum.", "cluster": {"centre": "Ge2", "centre's_charge": 0.02, "centre's_neighbours": [{"atoms": "Ge2–Ge4", "group": "GeH₃, which leaves", "length_ang": 2.438, "bond_order": 0.99, "charge": 0.28}, {"atoms": "Ge2–Ge1", "group": "GeH₃", "length_ang": 2.437, "bond_order": 0.99, "charge": 0.28, "angle_from_the_leaving_atom": 110}, {"atoms": "Ge2–Ge3", "group": "GeH₃", "length_ang": 2.438, "bond_order": 0.99, "charge": 0.28, "angle_from_the_leaving_atom": 110}, {"atoms": "Ge2–H8", "group": "H", "length_ang": 1.548, "bond_order": 0.96, "charge": -0.07, "angle_from_the_leaving_atom": 109}], "highest_filled_eV": -9.278, "lowest_empty_eV": 1.232}, "etchant_with_its_waters": {"molecules": "F⁻ + 3 H₂O", "highest_filled_eV": -11.043, "imaginary_modes_counted_as_real_per_cm": ["44i"]}}, "mechanism": "direct: no adduct of the new group was found to lie on the path", "lowest_path_found": [{"point": "the reactants' complex", "molecules": "Ge₄H₁₀ + F⁻ + 3 H₂O", "free_energy_at_25_C_kJ_per_mol": {"ωB97M-V": 34.9, "PBE0-D3(BJ)": 33.7, "r²SCAN-D4": 34.2, "LC-ωPBE-D3(BJ)": 34.9, "ωB97M-V in C-PCM": 47.5}, "energy_without_thermal_terms_by_ωB97M-V_kJ_per_mol": -25.0, "centre": "Ge2", "centre's_charge": 0.02, "centre's_neighbours": [{"atoms": "Ge2–Ge4", "group": "GeH₃, which leaves", "length_ang": 2.437, "bond_order": 0.99, "charge": 0.28}, {"atoms": "Ge2–Ge1", "group": "GeH₃", "length_ang": 2.438, "bond_order": 0.99, "charge": 0.28, "angle_from_the_leaving_atom": 109}, {"atoms": "Ge2–Ge3", "group": "GeH₃", "length_ang": 2.437, "bond_order": 0.99, "charge": 0.28, "angle_from_the_leaving_atom": 111}, {"atoms": "Ge2–H12", "group": "H", "length_ang": 1.548, "bond_order": 0.96, "charge": -0.07, "angle_from_the_leaving_atom": 109}], "imaginary_modes_counted_as_real_per_cm": ["41i"]}, {"point": "saddle 1", "what": "Between the two ends of its descents, Ge2–F5 forms and Ge2–Ge4 breaks.", "unstable_mode_per_cm": "132i", "that_mode_mostly_changes": ["Ge2–Ge4"], "free_energy_at_25_C_kJ_per_mol": {"ωB97M-V": 140.7, "PBE0-D3(BJ)": 151.1, "r²SCAN-D4": 145.7, "LC-ωPBE-D3(BJ)": 164.3, "ωB97M-V in C-PCM": 135.3}, "energy_without_thermal_terms_by_ωB97M-V_kJ_per_mol": 83.0, "centre": "Ge2", "centre's_charge": 0.58, "centre's_neighbours": [{"atoms": "Ge2–Ge4", "group": "GeH₃, which leaves", "length_ang": 3.624, "bond_order": 0.06, "charge": -0.39}, {"atoms": "Ge2–Ge1", "group": "GeH₃", "length_ang": 2.442, "bond_order": 0.97, "charge": 0.27, "angle_from_the_leaving_atom": 76}, {"atoms": "Ge2–Ge3", "group": "GeH₃", "length_ang": 2.445, "bond_order": 0.97, "charge": 0.28, "angle_from_the_leaving_atom": 90}, {"atoms": "Ge2–F5", "group": "F", "length_ang": 1.86, "bond_order": 0.53, "charge": -0.6, "hydrogen_bonds_accepted": 1, "angle_from_the_leaving_atom": 168}, {"atoms": "Ge2–H12", "group": "H", "length_ang": 1.539, "bond_order": 0.94, "charge": -0.08, "angle_from_the_leaving_atom": 72}]}, {"point": "intermediate 1", "what": "an intermediate with the bond broken and a new group on the centre", "molecules": "Ge₃H₇F + GeH₃⁻ + 3 H₂O", "free_energy_at_25_C_kJ_per_mol": {"ωB97M-V": 136.6, "PBE0-D3(BJ)": 143.3, "r²SCAN-D4": 138.2, "LC-ωPBE-D3(BJ)": 161.0, "ωB97M-V in C-PCM": 134.3}, "energy_without_thermal_terms_by_ωB97M-V_kJ_per_mol": 79.3, "centre": "Ge2", "centre's_charge": 0.54, "centre's_neighbours": [{"atoms": "Ge2–Ge4", "group": "GeH₃, which leaves", "length_ang": 3.656, "bond_order": 0.07, "charge": -0.33}, {"atoms": "Ge2–Ge1", "group": "GeH₃", "length_ang": 2.44, "bond_order": 0.97, "charge": 0.27, "angle_from_the_leaving_atom": 80}, {"atoms": "Ge2–Ge3", "group": "GeH₃", "length_ang": 2.44, "bond_order": 0.96, "charge": 0.29, "angle_from_the_leaving_atom": 92}, {"atoms": "Ge2–F5", "group": "F", "length_ang": 1.893, "bond_order": 0.48, "charge": -0.62, "hydrogen_bonds_accepted": 1, "angle_from_the_leaving_atom": 164}, {"atoms": "Ge2–H12", "group": "H", "length_ang": 1.538, "bond_order": 0.94, "charge": -0.08, "angle_from_the_leaving_atom": 70}]}, {"point": "saddle 2", "what": "Between the two ends of its descents, Ge2–O6 forms and H20 moves from O6 to Ge4.", "unstable_mode_per_cm": "1378i", "that_mode_mostly_changes": ["O6–H20", "Ge4–H20"], "free_energy_at_25_C_kJ_per_mol": {"ωB97M-V": 159.7, "PBE0-D3(BJ)": 165.8, "r²SCAN-D4": 149.6, "LC-ωPBE-D3(BJ)": 174.2, "ωB97M-V in C-PCM": 154.7}, "energy_without_thermal_terms_by_ωB97M-V_kJ_per_mol": 116.9, "centre": "Ge2", "centre's_charge": 0.58, "centre's_neighbours": [{"atoms": "Ge2–Ge4", "group": "GeH₃, which leaves", "length_ang": 4.307, "bond_order": 0, "charge": -0.11}, {"atoms": "Ge2–Ge1", "group": "GeH₃", "length_ang": 2.435, "bond_order": 0.97, "charge": 0.26, "angle_from_the_leaving_atom": 132}, {"atoms": "Ge2–Ge3", "group": "GeH₃", "length_ang": 2.433, "bond_order": 0.97, "charge": 0.26, "angle_from_the_leaving_atom": 70}, {"atoms": "Ge2–F5", "group": "F", "length_ang": 2.024, "bond_order": 0.34, "charge": -0.67, "hydrogen_bonds_accepted": 1, "angle_from_the_leaving_atom": 135}, {"atoms": "Ge2–O6", "group": "OH₂", "length_ang": 2.147, "bond_order": 0.36, "charge": -0.76, "hydrogen_bonds_accepted": 1, "angle_from_the_leaving_atom": 43}, {"atoms": "Ge2–H12", "group": "H", "length_ang": 1.539, "bond_order": 0.94, "charge": -0.09, "angle_from_the_leaving_atom": 70}], "other_changing_bonds": [{"atoms": "Ge4–H20", "length_ang": 1.833, "bond_order": 0.57}, {"atoms": "O6–H20", "length_ang": 1.268, "bond_order": 0.37}], "other_imaginary_modes_counted_as_real_per_cm": ["71i"]}, {"point": "the products' complex", "molecules": "Ge₃H₈OF⁻ + GeH₄ + 2 H₂O", "free_energy_at_25_C_kJ_per_mol": {"ωB97M-V": 72.1, "PBE0-D3(BJ)": 91.2, "r²SCAN-D4": 78.2, "LC-ωPBE-D3(BJ)": 79.9, "ωB97M-V in C-PCM": 75.6}, "energy_without_thermal_terms_by_ωB97M-V_kJ_per_mol": 21.2, "centre": "Ge2", "centre's_charge": 0.6, "centre's_neighbours": [{"atoms": "Ge2–Ge4", "group": "GeH₄, which leaves", "length_ang": 4.405, "bond_order": 0, "charge": 0.39}, {"atoms": "Ge2–Ge1", "group": "GeH₃", "length_ang": 2.432, "bond_order": 0.96, "charge": 0.25}, {"atoms": "Ge2–Ge3", "group": "GeH₃", "length_ang": 2.435, "bond_order": 0.96, "charge": 0.24}, {"atoms": "Ge2–F5", "group": "F", "length_ang": 2.268, "bond_order": 0.2, "charge": -0.72, "hydrogen_bonds_accepted": 1}, {"atoms": "Ge2–O6", "group": "OH", "length_ang": 1.939, "bond_order": 0.56, "charge": -0.89, "hydrogen_bonds_accepted": 1}, {"atoms": "Ge2–H12", "group": "H", "length_ang": 1.539, "bond_order": 0.94, "charge": -0.1}], "imaginary_modes_counted_as_real_per_cm": ["13i"]}], "barrier": {"at_25_C_kJ_per_mol": {"ωB97M-V": 159.7, "PBE0-D3(BJ)": 165.8, "r²SCAN-D4": 149.6, "LC-ωPBE-D3(BJ)": 174.2, "ωB97M-V in C-PCM": 154.7}, "range_over_the_methods_kJ_per_mol": 24.6, "that_range_as_percent_of_ωB97M-V's_barrier": 15, "by_ωB97M-V_it_runs": "from the separate reactants to saddle 2", "its_parts_by_ωB97M-V_kJ_per_mol": {"energy_in_a_vacuum": 43.1, "the_continuum": 73.8, "zero_point_energy": -10.4, "thermal_enthalpy": 1.1, "minus_T_times_entropy": 52.1}, "the_same_rise_by_the_structures'_B3LYP-D4_kJ_per_mol": 167.0}, "rates": [{"celsius": 25, "barrier_by_ωB97M-V_kJ_per_mol": 159.7, "log10_of_the_rate_per_second_with_1_mol_per_L_of_etchant": {"ωB97M-V": -15.2, "PBE0-D3(BJ)": -16.3, "r²SCAN-D4": -13.4, "LC-ωPBE-D3(BJ)": -17.7, "ωB97M-V in C-PCM": -14.3}, "log10_of_the_dilute_rate_constant_from_the_separate_reactants_by_ωB97M-V_L_per_mol_s": -15.2}, {"celsius": 80, "barrier_by_ωB97M-V_kJ_per_mol": 169.2, "log10_of_the_rate_per_second_with_1_mol_per_L_of_etchant": {"ωB97M-V": -12.2, "PBE0-D3(BJ)": -13.1, "r²SCAN-D4": -10.7, "LC-ωPBE-D3(BJ)": -14.3, "ωB97M-V in C-PCM": -11.4}}], "net_reaction": {"about": "That bond's reaction with the neutral reagent, between separate molecules in the continuum with no explicit water, each at 1 mol/L but for water, which is pure. Against eight measured equilibria, ωB97M-V's net reactions are 28 kJ/mol (109%) too favourable for the four in which HF replaces a borate's OH, and 6 (47%) off on average for the rest. Against the NBS tables (Wagman et al., J. Phys. Chem. Ref. Data 11, Suppl. 2, 1982), ωB97M-V in SMD hydrates a lone HF 14 kJ/mol (43%) too weakly, and a water 4 kJ/mol (16%) too strongly, which by itself makes the side with HF too high.", "smiles": "F + [GeH3][GeH]([GeH3])[GeH3] >> [F][GeH]([GeH3])[GeH3] + [GeH4]", "free_energy_at_25_C_kJ_per_mol": {"ωB97M-V": -18.9, "PBE0-D3(BJ)": -3.6, "r²SCAN-D4": -17.3, "LC-ωPBE-D3(BJ)": -12.0, "CCSD(T)": -6.6, "ωB97M-V in C-PCM": -13.5}, "energy_without_thermal_terms_by_ωB97M-V_kJ_per_mol": -5.9}, "other_saddles_or_held_points": {"about": "These are the structures' own B3LYP-D4 energies, with no thermal terms, above the reactants' complex. None is on the paths above.", "list": [{"between": ["intermediate 1", "an intermediate with the bond broken and a new group on the centre"], "is_a_saddle": false, "energy_kJ_per_mol": 125.7, "changing_bonds_ang": ["Ge–O 3.46"]}, {"between": ["an intermediate with the bond broken and a new group on the centre", "a side reaction's product"], "is_a_saddle": true, "energy_kJ_per_mol": 141.5, "changing_bonds_ang": ["Ge–F 2.14", "Ge–H 1.84", "O–H 1.26"]}, {"between": ["the reactants' complex", "the products' complex"], "is_a_saddle": true, "energy_kJ_per_mol": 165.9, "changing_bonds_ang": ["Ge–F 1.83", "Ge–H 1.76", "O–H 1.37"]}]}, "starts_in_the_search": 8880, "series": ["Ge–GeH₃, with H or GeH₃ on the centre, in which what changes is the number of GeH₃ groups on the centre", "GeH–GeH₃, with SiH₃ or GeH₃ on the centre, in which what changes is the number of GeH₃ groups on the centre", "MH with three M′H₃ groups, one of which leaves, in which what changes is the elements M and M′", "GeH(GeH₃)₂–GeH₃ with each etchant"], "structures_ang": {"the separate cluster": ["Ge -1.952 -0.707 1.010", "Ge -0.328 0.468 -0.377", "Ge 1.312 1.591 1.034", "Ge 0.790 -1.099 -1.873", "H -2.678 0.264 1.966", "H -1.239 -1.776 1.866", "H -3.017 -1.417 0.147", "H -1.069 1.530 -1.226", "H 0.633 2.601 1.985", "H 2.067 0.556 1.895", "H 2.350 2.356 0.183", "H 1.827 -0.380 -2.762", "H 1.528 -2.177 -1.052", "H -0.224 -1.810 -2.795"], "the reactants' complex": ["Ge 3.542 -0.819 0.024", "Ge 1.170 -0.261 -0.080", "Ge 0.879 1.822 -1.310", "Ge -0.042 -2.086 -1.147", "F -2.844 0.832 1.399", "O -0.956 2.521 1.943", "O -3.284 0.618 -1.144", "O -1.987 -1.506 2.131", "H 4.102 -1.019 -1.400", "H 3.778 -2.123 0.817", "H 4.352 0.308 0.702", "H 0.651 -0.082 1.368", "H 1.524 1.687 -2.706", "H 1.569 2.993 -0.577", "H -0.609 2.175 -1.499", "H -1.531 -1.746 -1.372", "H 0.027 -3.372 -0.295", "H 0.585 -2.389 -2.525", "H -0.135 2.032 1.783", "H -1.679 1.867 1.727", "H -2.651 -0.052 -1.444", "H -3.110 0.700 -0.164", "H -1.041 -1.497 1.922", "H -2.310 -0.604 1.848"], "saddle 1": ["Ge 0.064 -0.929 -1.800", "Ge 0.663 0.983 -0.404", "Ge 0.082 3.212 -1.223", "Ge -2.828 0.368 0.350", "F 2.515 0.997 -0.569", "O -1.053 -2.150 1.800", "O 1.661 -2.051 2.133", "O 3.316 -1.645 -0.068", "H 1.166 -1.071 -2.872", "H -0.022 -2.231 -0.988", "H -1.277 -0.661 -2.505", "H 0.541 0.797 1.119", "H 1.389 3.938 -1.611", "H -0.815 3.099 -2.468", "H -0.642 4.028 -0.138", "H -2.347 1.661 -0.460", "H -3.829 1.188 1.294", "H -3.938 -0.034 -0.729", "H -1.516 -1.388 1.353", "H -1.498 -2.230 2.659", "H 0.680 -2.038 1.999", "H 1.835 -1.325 2.751", "H 3.147 -0.716 -0.312", "H 2.706 -1.802 0.689"], "intermediate 1": ["Ge 1.945 0.786 0.271", "Ge 0.041 -0.485 1.115", "Ge 0.435 -2.688 2.087", "Ge 0.190 -1.792 -2.297", "F -0.365 0.522 2.665", "O -2.025 0.809 -2.416", "O -1.308 2.976 1.751", "O -0.904 2.905 -1.013", "H 1.722 1.194 -1.198", "H 2.143 2.056 1.124", "H 3.212 -0.086 0.362", "H -1.308 -0.278 0.406", "H 0.327 -2.619 3.625", "H 1.847 -3.165 1.702", "H -0.600 -3.699 1.556", "H 0.459 -1.687 -0.694", "H -0.018 -3.380 -2.227", "H 1.755 -1.890 -2.624", "H -1.395 0.046 -2.485", "H -2.775 0.450 -1.915", "H -0.982 2.133 2.122", "H -1.157 2.897 0.781", "H -1.287 2.132 -1.497", "H 0.046 2.863 -1.201"], "saddle 2": ["Ge -1.506 1.650 1.462", "Ge -0.664 -0.478 0.630", "Ge 1.719 -0.881 0.351", "Ge 0.104 -1.943 -3.347", "F -0.523 -1.241 2.499", "O -0.797 0.274 -1.377", "O 0.794 2.514 -1.414", "O 0.643 0.341 4.276", "H -2.569 2.233 0.507", "H -0.349 2.666 1.563", "H -2.134 1.498 2.864", "H -1.671 -1.584 0.270", "H 2.247 -0.459 -1.033", "H 2.020 -2.381 0.556", "H 2.491 -0.094 1.432", "H 0.550 -3.297 -2.676", "H -0.880 -2.495 -4.447", "H 1.373 -1.652 -4.236", "H -1.715 0.493 -1.609", "H -0.457 -0.617 -2.212", "H 0.213 1.713 -1.416", "H 0.772 2.819 -0.495", "H 0.199 -0.246 3.614", "H 0.140 1.168 4.239"], "the products' complex": ["Ge 0.032 2.394 0.782", "Ge -0.257 0.889 -1.106", "Ge -1.091 -1.367 -0.727", "Ge 2.029 -1.063 2.114", "F -2.437 1.438 -0.804", "O 1.595 0.510 -1.538", "O -3.795 0.750 1.266", "O 1.666 -1.497 -3.334", "H 1.502 2.437 1.260", "H -0.840 1.955 1.977", "H -0.381 3.836 0.406", "H -0.523 1.505 -2.492", "H -1.821 -1.482 0.628", "H 0.056 -2.407 -0.727", "H -2.094 -1.778 -1.830", "H 2.936 -0.602 0.958", "H 2.047 -2.600 2.188", "H 2.561 -0.477 3.434", "H 1.650 -0.759 -2.663", "H 0.595 -0.573 1.869", "H -3.414 -0.098 1.538", "H -3.255 1.013 0.463", "H 1.173 -2.213 -2.908", "H 2.066 0.187 -0.754"]}, "run_times": ["search by a learned potential (OrbMol-v2) plus a model of solvation (24 atoms): 636 s on 32 vCPUs (AMD EPYC).", "convergence of saddles, with the descents to their ends, by B3LYP-D4 in C-PCM water, in PySCF, 6 runs (24 atoms): 641 to 1,494 s each on 8 vCPUs (AMD EPYC, Intel Xeon).", "relaxation of the lowest candidates by B3LYP-D4 in C-PCM water, in PySCF, 4 runs (14 to 24 atoms): 34 to 677 s each on 8 vCPUs (AMD EPYC, Intel Xeon).", "vibrations by B3LYP-D4 in C-PCM water, in PySCF, 6 runs (14 to 24 atoms): 192 to 1,073 s each on 16 vCPUs (AMD EPYC, Intel Xeon).", "search by a learned potential (OrbMol-v2) plus a model of solvation, 3 runs (10 to 14 atoms): 23 to 170 s each on 16 vCPUs (AMD EPYC, Intel Xeon).", "relaxation of the lowest candidates by B3LYP-D4 in C-PCM water, in PySCF, 4 runs (2 to 11 atoms): 12 to 149 s each on 4 vCPUs (AMD EPYC, Intel Xeon).", "vibrations by B3LYP-D4 in C-PCM water, in PySCF, 4 runs (2 to 11 atoms): 7 to 311 s each on 4 vCPUs (AMD EPYC, Intel Xeon).", "search by a learned potential (OrbMol-v2) plus a model of solvation, 2 runs (2 to 5 atoms): 11 to 15 s each on 4 vCPUs (AMD EPYC).", "def2-TZVPD single points in PySCF, in four functionals in SMD water, and in ωB97M-V also in C-PCM and a vacuum, 10 runs (2 to 24 atoms): 11 to 1,118 s each on 4 vCPUs (AMD EPYC, Intel Xeon)."]}